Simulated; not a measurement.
{"formula": "SrCa5P4", "space_group": "C2/m", "property": "large polarons", "method": {"name": "r²SCAN+rVV10, by Fröhlich's model and Feynman's solution of it, from the band masses, the Born charges and the vibrations at Γ, with the response to a field in r²SCAN", "program": "dft", "known_error": "In our tests on six simple semiconductors and halides, the electrons' coupling lay within 20% of the value that follows from measurements in five (listed by Devreese, arXiv:cond-mat/0004497) and was half of it in CuCl (whose measured phonon we took from memory), and holes, edges of d or f bands and compounds of Pb, Bi or Po weren't tested."}, "notes": ["Masses are in electron masses, at the polar phonons' energy from each band edge, and α is the Fröhlich coupling. The model leaves out short-range forces, which can trap a carrier whatever its α.", "Here k is in the reciprocal vectors of the cell that is given."], "caution": "Some of these results are doubtful; see the notes after them.", "structure": {"cell": {"a": 16.436, "b": 4.583, "c": 7.246, "beta": 95.22}, "sites": [["Sr", "2a", 0, 0, 0], ["Ca", "2c", 0, 0, 0.5], ["Ca", "4i", 0.3286, 0, 0.0065], ["Ca", "4i", 0.341, 0, 0.5245], ["P", "4i", 0.1909, 0, 0.2435], ["P", "4i", 0.463, 0, 0.2608]], "relaxed_in": "r²SCAN+rVV10", "starting_structure": "a calculated one from the Alexandria database"}, "values": {"electron_frohlich_coupling": null, "electron_polaron_binding_meV": null, "electron_polaron_mass_m_e": null, "hole_frohlich_coupling": null, "hole_polaron_binding_meV": null, "hole_polaron_mass_m_e": null, "mean_longitudinal_polar_phonon_meV": null}, "ground_state": {"method": "r²SCAN+rVV10", "program": "dft", "energy_above_hull_meV_per_atom": 85, "magnetic_order": "none"}, "notes_on_the_results": {"notes": ["A vibration at Γ is imaginary, at 60i cm⁻¹, so the crystal would distort. That vibration's kinetic energy is 70% Ca and 20% Sr.", "ε∞ is 6.88. What follows is for the undistorted crystal, and leaves out any vibration that stays imaginary with the long wave's own field. By the others, 1/ε∞ − 1/ε₀, as a mean over directions, is 0.0812. The longitudinal polar modes that screen most lie between 18 and 42 meV. Of all this, only ε∞ counts as a value.", "Electrons, at a point near k = (1, 0.39, 0): the conductivity mass is 0.71, and α uses ⟨√m⟩² = 0.73. Summed over the polar modes, α is 1.39, and with a mean phonon of 34 meV the length √(ħ/2mω) is 12.4 Å. The polaron is bound by 48.6 meV, and its mass is 0.92. None of these numbers for the electrons counts as a value, since the crystal would distort.", "Holes, at the zone-boundary point k = (1, 0, 0): the conductivity mass is 0.70, and α uses ⟨√m⟩² = 0.88. Summed over the polar modes, α is 1.58, and with a mean phonon of 34 meV the length √(ħ/2mω) is 11.4 Å. The polaron is bound by 54.2 meV, and its mass is 1.0. With the band's anisotropy, the coupling is taken to add to the polaron's mass as α = 2.01 would in a round band. By direction and band, the masses run from about 0.33 to 3.6 or more, so one mass stands for them only roughly. None of these numbers for the holes counts as a value, since the crystal would distort.", "With so narrow a calculated gap, ε∞ and a light band's mass can be far off, and the polarons' values with them.", "The remaining notes are on the crystal's structure and ground state.", "At its size, the gap in r²SCAN+rVV10 is typically 20 to 40% too narrow, by our tests, and can be under half the real one."]}, "run_times": {"this_property": ["r²SCAN+rVV10 finite-difference Γ-point phonons with their ground state (10 atoms, 120 k-points): 49 s on 16 vCPUs (AMD EPYC).", "r²SCAN DFPT permittivity and Born charges with their ground state (10 atoms, 120 k-points, further k-points of its own for the field's response): 61 s on 16 vCPUs (Intel Xeon).", "r²SCAN+rVV10 single point with band energies, 4 runs (10 atoms, 120 k-points): from 5 s (bands at 11 k-points) to 10 s (bands at 197 k-points) on 16 vCPUs (Intel Xeon), summing to 31 s.", "r²SCAN+rVV10 single point with band energies, 2 runs (10 atoms, 120 k-points): 12 s (bands at 1 k-point) and 17 s (bands at 6 k-points) on 4 vCPUs (Intel Xeon).", "Together these used 40 vCPU-minutes."]}}